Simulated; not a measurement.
{"formula": "Fe3N", "space_group": "C222_1", "property": "magnetocrystalline anisotropy and orbital moments", "method": {"name": "r²SCAN with spin–orbit coupling, in the projected form, by second variation, summed by tetrahedra, without the spins' canting", "program": "dft", "known_error": "On 20 ferromagnetic metals in our tests, given their measured structures and orders, it had the measured easy direction for 16 and the anisotropy constant within a factor of two for 10, but another order can reverse its sign. r²SCAN has no unique form for spins that can tilt. On 60 random magnets with small cells, in the DFT code but with smearing, older PAW data and coarser k-meshes, the spin–orbit part in its multicollinear form, which we trust less, differed from the projected form's by a median of 21%, and had the other sign for 6."}, "notes": ["The remaining notes are on the crystal's structure and ground state.", "r²SCAN can give a metal moments that are too large, or that the real one lacks, and can choose the wrong order."], "caution": "The crystal's structure or ground state is in some doubt; see the notes after the results.", "structure": {"cell": {"a": 4.787, "b": 8.03, "c": 4.36}, "sites": [["Fe", "4a", 0.159, 0, 0], ["Fe", "8c", 0.1556, 0.3469, 0.0134], ["N", "4b", 0, 0.8215, 0.25]], "relaxed_in": "r²SCAN", "starting_structure": "a measured one from the Crystallography Open Database"}, "values": {"anisotropy_constant_MJ_per_m3": 1.41, "anisotropy_energy_meV_per_magnetic_atom": 0.12, "easy_axis": "c", "hard_axis": "b", "direction_is_clear_of_the_k_point_error": true, "orbital_moments_μB": {"spins along c": {"Fe1": 0.05, "Fe2": 0.051}, "spins along a": {"Fe1": 0.037, "Fe2": 0.05}}}, "ground_state": {"method": "r²SCAN", "program": "dft", "energy_above_hull_meV_per_atom": 76, "magnetic_order": "antiferromagnetic"}, "notes_on_the_results": {"notes": ["In the calculated order, spins are parallel out to 2.74 Å, and opposed in all of the Fe1–Fe2 pairs at 2.79 Å and in all of the Fe2–Fe2 pairs at 2.83 Å. An element's sites are numbered as they come in the structure. The real crystal's pattern can be another.", "Spin–orbit coupling is added to the collinear state by second variation. In r²SCAN the spin moments within atomic spheres are Fe1 ±2.55, Fe2 ±2.55 μB.", "The easiest direction is c. Spins along a cost 0.123 meV per magnetic atom more, and along b, the hardest, 0.215. The barrier between the first two is K = 1.41 MJ/m³, to within about 0.02 from the k-points and how they are summed.", "In meV per magnetic atom, the energy along a less that along c is made of +0.110 from spin–orbit coupling in second variation with smearing, +0.004 from removing the smearing and +0.009 from the dipolar fields between the atoms (without a sample's shape). Half the change in each element's spin–orbit energy is Fe +0.109, N −0.001. That splits what two elements cause together equally between them, and would add up to the first part if second order were exact.", "Orbital moments are means over a site's atoms, projected on orthogonalised (Löwdin) atomic orbitals, in second variation, and positive where parallel to the atom's spin.", "The dipolar part is summed over the spin density of the run without spin–orbit coupling. It leaves out each atom's field on itself, taking an atom to be all the points that lie nearest to it.", "In its projected form, r²SCAN sees the spin density only along the direction that is being tested, so a tilt of the spins away from that direction has no exchange field. Symmetry lets the spins cant when they lie along some of these directions. The projected form leaves out the energy of that canting, which can exceed the whole anisotropy, and reverse its sign.", "The finest k-mesh has 2,048 points. The directions' energies are summed on it by tetrahedra, which have no smearing but converge more slowly with the k-mesh. The density, the spin and orbital moments and the elements' shares have a Gaussian smearing of 0.1 eV. The PAW data and the cutoff, of 561 eV, are the defaults of the DFT code.", "The anisotropy is for 0 K, and includes the dipolar energy. We haven't tested the orbital moments against measurements. The anisotropy belongs to the distorted crystal, and can be quite different in space group P6_322, with which the relaxation began.", "The remaining notes are on the crystal's structure and ground state.", "The crystal's relaxation began in space group P6_322 with 8 atoms in the primitive cell, and didn't keep that symmetry.", "Against the structure on which the magnetic orders were first compared, the lowest one's relaxation strains the crystal by up to 2.3% and shifts atoms by up to 0.10 Å."]}, "run_times": {"this_property": ["r²SCAN single point (16 atoms, 256 k-points, spin-polarised): 34 s on 8 vCPUs (Intel Xeon).", "NumPy and SciPy, dipolar sum over the spin density: 7 s on 8 vCPUs (Intel Xeon).", "r²SCAN single point with force-theorem magnetic anisotropy, continued from the converged state (16 atoms, 256 k-points, 2,048-point k-mesh for the non-self-consistent bands, spin-polarised): 10 min on 8 vCPUs (Intel Xeon).", "Together these used 89 vCPU-minutes."]}}